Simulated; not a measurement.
{"material": "amorphous SiO₂/largely crystalline HfO₂ with an oxide layer of 50% Dy and 50% Mg", "family": "dipole layers between amorphous silica and largely crystalline hafnia", "design": {"dopant": "Mg", "codopant": "Dy", "share": 50}, "added_cations_1e14_per_cm2": {"Dy": 3.63, "Mg": 3.63}, "method": "Learned potentials made this structure. NEP89 quenched the two films, and PET-MAD relaxed them, and then, with every mass set to 25 u, melted the middle of the stack at 5000 K, held it at 3200 K for 4.5 ps, cooled it to 1400 K in 9 ps and then to 100 K, and relaxed it. r²SCAN in our DFT code at 500 eV (PAW, Γ point, dipole correction) then relaxed it for up to 12 steps, towards 0.12 eV/Å. Atoms tagged 0 stayed where the potentials put them, and those tagged 2 moved as one body. The undoped stacks' and crystalline oxides' values were calculated beforehand in our DFT code, with the same PAW files. A threshold shift is the vacuum step of a blank, which is the same stack with a layer of HfO₂, less this stack's. The learned potential is poor for open 4f shells, so it melted Y in place of Dy, and only the DFT relaxation tells the two apart. There Dy is trivalent, with its 4f electrons held in the core, so their levels are left out of the gap.", "check_against_measurements": "This method missed its check: for six elements, differences between mean shifts were 0.32 V off, where 0.25 was allowed and predicting no change gives 0.44. That supports a large change's direction, and not its size. The other quantities are unchecked. Measured with Dy alone, in other stacks: about −0.25 V from a 1 nm cap, of which an unknown share reached the interface (Van Elshocht et al., Journal of Vacuum Science and Technology B 27, 209, 2009).", "limits": "There is no silicon channel, gate metal or fixed charge, and the layer was put at the interface by hand. The potentials have no explicit long-range electrostatics. PET-MAD's energies favour large dipoles more than r²SCAN's do, so it probably exaggerates differences between layers. The slab's free faces can set its gap. The melt's height is fixed by an assumed volume for each oxide, which the added thickness mostly repeats.", "note": "This is one small glass. Its step scatters from glass to glass by 0.6 to 1.2 V, depending on the layer, so only the mean of many is a prediction. A state's shares are as our DFT code divides it among the atoms, and another division would give other shares.", "caution": "Some of these results are doubtful; see the notes after them.", "zero_of_the_shifts": "The blank only adds HfO₂ to HfO₂, which should shift nothing, yet its vacuum step lies 0.26 ± 0.05 V from that of the stack with no layer, for an unknown cause. So the zero of these shifts is unsure by about that much, and those from the blank were mostly more negative than the measured ones.", "threshold_shift_of_all_cells_V": {"mean": -0.388, "standard_error": 0.078, "cells": 128, "mean_from_the_stack_with_no_layer": -0.124}, "r2SCAN": {"vacuum_step_hafnia_less_silica_eV": -2.027, "slab_gap_eV": 4.016, "highest_filled_state_shares": {"Si": 0.04, "O": 0.95, "Hf": 0.0, "Mg": 0.02, "Dy": 0.0}, "lowest_empty_state_shares": {"Si": 0.0, "O": 0.4, "Hf": 0.6, "Mg": 0.0, "Dy": 0.0}, "threshold_shift_V": 0.11, "largest_force_left_eV_per_angstrom": 0.112, "dopants": {"Dy": {"effective_coordination_number": 5.76, "oxygen_bond_angstrom": 2.291, "share_of_its_oxygens_on_Si": 0.42, "share_of_its_oxygens_on_Hf": 0.63}, "Mg": {"effective_coordination_number": 3.93, "oxygen_bond_angstrom": 1.992, "share_of_its_oxygens_on_Si": 0.53, "share_of_its_oxygens_on_Hf": 0.53}}, "Si_O_Si_bridges": 42, "oxygens_on_one_Si": 14, "O_O_bonds": 0}, "structure_from_the_learned_potentials": {"cell_angstrom": [10.5, 10.5, 28.0], "elements": "Si Si O O Si O Si O O O O O Si O O O Si O O O O Si O O Si O O O O O Si O O O O O O Si O O Si O O O Si O O O O O O Si O Si O O O Si O Si Si O Si Si Si Si Si O Si O Si O O O O Hf O Hf O O Hf O O Hf Hf Hf O Hf Hf O Hf O O O O O O O O Hf Hf O O O Hf Hf O Hf O O O O O Hf O O Hf Hf O O O Hf O O O O O Hf O O O Hf Hf O O O O Hf Hf Hf O O O O O O O O Mg Dy O Dy O O O Dy Mg Dy Mg Mg O O", "tags": "111011001010100101001111001110011000111011100111001000000111101000000110222122221111121121111222212122212212221121122211112111211122212211212121111111111111111111", "positions_angstrom": [[0.549, 8.403, 10.463], [8.483, 5.079, 13.0], [9.776, 7.474, 9.813], [8.092, 8.083, 7.591], [0.224, 2.906, 8.975], [5.772, 1.059, 11.774], [3.524, 4.917, 7.617], [3.116, 3.634, 6.672], [1.85, 8.875, 9.616], [4.098, 6.416, 5.125], [4.095, 2.935, 11.148], [0.769, 2.7, 5.696], [0.056, 0.484, 17.704], [2.774, 8.664, 6.095], [2.64, 6.227, 7.258], [7.442, 1.392, 9.659], [5.498, 5.743, 5.757], [0.372, 4.28, 9.748], [1.29, 6.825, 5.169], [4.812, 10.078, 5.689], [4.477, 8.508, 10.021], [4.724, 3.496, 9.785], [9.177, 4.78, 17.024], [3.423, 0.33, 10.693], [6.309, 0.128, 5.883], [5.06, 5.32, 7.264], [7.476, 6.172, 13.692], [9.936, 9.478, 14.074], [3.588, 4.473, 9.159], [6.863, 2.955, 7.326], [2.055, 2.389, 6.652], [5.102, 2.188, 8.899], [1.906, 9.334, 13.52], [10.346, 6.828, 7.51], [1.585, 2.335, 8.21], [8.13, 5.674, 8.604], [10.259, 9.72, 10.906], [7.097, 0.539, 11.016], [3.486, 1.437, 13.138], [6.619, 6.899, 5.701], [10.009, 0.765, 11.323], [10.29, 1.74, 10.072], [6.551, 6.898, 10.439], [3.594, 10.123, 8.124], [2.75, 7.057, 5.864], [8.238, 5.032, 11.319], [6.117, 4.336, 9.969], [5.365, 8.151, 12.519], [6.418, 1.572, 5.124], [9.166, 7.465, 5.269], [8.456, 0.81, 11.863], [3.431, 10.082, 6.518], [10.021, 4.987, 5.759], [7.791, 7.989, 5.984], [2.642, 0.963, 6.154], [6.151, 4.342, 5.15], [6.517, 0.387, 7.468], [0.771, 10.474, 13.866], [6.87, 9.466, 10.7], [3.332, 9.597, 9.635], [4.159, 1.396, 11.708], [9.66, 3.036, 7.679], [7.235, 5.483, 10.046], [9.029, 7.041, 8.43], [10.364, 6.546, 5.899], [6.956, 3.012, 5.693], [6.589, 1.735, 8.354], [8.534, 3.008, 5.297], [9.867, 3.431, 6.104], [0.426, 1.02, 12.642], [5.782, 8.264, 10.975], [7.341, 9.453, 5.431], [6.0, 7.436, 22.87], [8.392, 9.185, 20.863], [3.192, 0.435, 22.818], [2.812, 5.455, 15.642], [5.67, 2.186, 21.059], [9.809, 0.432, 21.348], [5.999, 0.436, 22.87], [3.142, 9.186, 20.861], [0.377, 7.757, 17.247], [9.553, 1.891, 17.082], [1.826, 3.928, 18.91], [3.062, 2.236, 18.804], [0.419, 3.747, 17.42], [7.143, 9.185, 22.448], [1.226, 9.703, 17.775], [5.413, 4.0, 17.319], [4.558, 7.435, 21.343], [3.916, 0.395, 19.222], [3.017, 9.102, 18.735], [5.852, 7.779, 15.33], [4.529, 0.258, 15.432], [5.67, 5.685, 21.058], [3.142, 2.186, 20.861], [0.75, 0.432, 22.874], [3.142, 5.688, 20.861], [6.705, 5.656, 16.968], [8.44, 3.936, 22.822], [8.173, 5.6, 18.659], [1.895, 5.682, 22.448], [5.999, 3.936, 22.872], [0.42, 9.184, 21.06], [6.895, 2.598, 16.834], [7.144, 5.684, 22.448], [1.895, 2.183, 22.448], [9.451, 9.661, 17.102], [7.144, 2.184, 22.449], [0.75, 3.933, 22.876], [3.19, 3.935, 22.816], [6.76, 9.228, 17.149], [4.313, 7.448, 19.236], [8.391, 2.186, 20.864], [5.584, 7.47, 17.349], [3.97, 8.734, 17.046], [3.191, 7.436, 22.819], [9.807, 7.433, 21.348], [4.558, 3.936, 21.344], [9.703, 0.458, 19.188], [1.236, 5.722, 17.315], [7.087, 0.604, 18.705], [2.734, 5.783, 18.848], [0.419, 5.683, 21.062], [7.062, 7.414, 18.823], [4.02, 5.867, 17.252], [9.548, 7.444, 18.916], [0.419, 2.184, 21.063], [5.976, 0.657, 16.704], [4.314, 3.971, 19.126], [1.736, 7.522, 18.921], [0.751, 7.433, 22.873], [1.896, 9.182, 22.447], [9.807, 3.933, 21.349], [6.985, 3.979, 18.954], [8.44, 7.436, 22.823], [8.441, 0.434, 22.821], [4.341, 4.056, 15.539], [8.128, 9.236, 18.714], [4.559, 0.437, 21.345], [8.148, 2.323, 18.692], [5.67, 9.186, 21.058], [9.602, 3.854, 19.241], [8.391, 5.687, 20.863], [7.395, 0.578, 15.296], [0.952, 7.334, 11.591], [4.358, 2.13, 17.269], [8.369, 3.877, 14.112], [1.203, 0.795, 15.177], [8.213, 5.609, 15.536], [3.1, 1.992, 15.117], [1.742, 7.52, 15.657], [8.043, 9.016, 15.191], [10.016, 5.627, 12.995], [3.601, 6.475, 14.158], [9.417, 7.276, 15.778], [3.705, 8.78, 14.742], [8.3, 2.318, 15.335], [0.512, 7.53, 13.785], [10.474, 5.626, 11.004], [5.572, 6.66, 13.728], [1.627, 3.755, 15.724], [1.303, 1.677, 17.897]]}, "structure_after_r2SCAN": {"cell_angstrom": [10.5, 10.5, 28.0], "elements": "Si Si O O Si O Si O O O O O Si O O O Si O O O O Si O O Si O O O O O Si O O O O O O Si O O Si O O O Si O O O O O O Si O Si O O O Si O Si Si O Si Si Si Si Si O Si O Si O O O O Hf O Hf O O Hf O O Hf Hf Hf O Hf Hf O Hf O O O O O O O O Hf Hf O O O Hf Hf O Hf O O O O O Hf O O Hf Hf O O O Hf O O O O O Hf O O O Hf Hf O O O O Hf Hf Hf O O O O O O O O Mg Dy O Dy O O O Dy Mg Dy Mg Mg O O", "tags": "111011001010100101001111001110011000111011100111001000000111101000000110222122221111121121111222212122212212221121122211112111211122212211212121111111111111111111", "positions_angstrom": [[0.58, 8.446, 10.378], [8.67, 4.967, 12.767], [9.777, 7.52, 9.796], [8.092, 8.083, 7.591], [0.241, 2.93, 8.949], [5.795, 1.028, 11.749], [3.524, 4.917, 7.617], [3.116, 3.634, 6.672], [1.877, 8.865, 9.515], [4.098, 6.416, 5.125], [4.106, 2.906, 11.137], [0.769, 2.7, 5.696], [0.398, 0.342, 17.019], [2.774, 8.664, 6.095], [2.64, 6.227, 7.258], [7.464, 1.415, 9.649], [5.498, 5.743, 5.757], [0.47, 4.34, 9.606], [1.29, 6.825, 5.169], [4.812, 10.078, 5.689], [4.513, 8.467, 9.957], [4.714, 3.484, 9.77], [9.458, 4.671, 16.709], [3.458, 0.273, 10.669], [6.309, 0.128, 5.883], [5.06, 5.32, 7.264], [7.739, 6.126, 13.458], [9.981, 9.273, 13.731], [3.579, 4.467, 9.158], [6.863, 2.955, 7.326], [2.055, 2.389, 6.652], [5.098, 2.173, 8.894], [2.0, 9.341, 13.485], [10.346, 6.828, 7.51], [1.585, 2.335, 8.21], [8.13, 5.674, 8.604], [10.349, 9.794, 10.819], [7.128, 0.536, 10.985], [3.456, 1.356, 13.063], [6.619, 6.899, 5.701], [10.045, 0.801, 11.324], [10.31, 1.843, 10.129], [6.588, 6.862, 10.49], [3.594, 10.123, 8.124], [2.75, 7.057, 5.864], [8.302, 4.91, 11.156], [6.09, 4.339, 9.957], [5.409, 8.208, 12.455], [6.418, 1.572, 5.124], [9.166, 7.465, 5.269], [8.484, 0.794, 11.84], [3.431, 10.082, 6.518], [10.021, 4.987, 5.759], [7.791, 7.989, 5.984], [2.642, 0.963, 6.154], [6.151, 4.342, 5.15], [6.517, 0.387, 7.468], [0.749, 10.324, 13.789], [6.917, 9.464, 10.629], [3.356, 9.559, 9.6], [4.18, 1.358, 11.662], [9.66, 3.036, 7.679], [7.242, 5.449, 10.005], [9.029, 7.041, 8.43], [10.364, 6.546, 5.899], [6.956, 3.012, 5.693], [6.589, 1.735, 8.354], [8.534, 3.008, 5.297], [9.867, 3.431, 6.104], [0.421, 1.008, 12.695], [5.825, 8.272, 10.903], [7.341, 9.453, 5.431], [6.335, 7.285, 22.483], [8.728, 9.034, 20.476], [3.528, 0.284, 22.43], [3.069, 5.284, 15.279], [6.006, 2.035, 20.672], [10.145, 0.281, 20.961], [6.335, 0.285, 22.483], [3.478, 9.035, 20.474], [0.654, 7.579, 16.957], [9.814, 1.82, 16.682], [2.124, 3.762, 18.555], [3.342, 2.084, 18.458], [0.684, 3.617, 17.082], [7.479, 9.034, 22.06], [1.519, 9.516, 17.375], [5.7, 3.842, 16.975], [4.893, 7.284, 20.956], [4.213, 0.232, 18.83], [3.29, 8.951, 18.348], [6.124, 7.626, 15.032], [4.714, 0.096, 15.176], [6.006, 5.534, 20.671], [3.477, 2.035, 20.474], [1.086, 0.281, 22.486], [3.477, 5.538, 20.474], [6.957, 5.497, 16.631], [8.776, 3.785, 22.435], [8.448, 5.452, 18.324], [2.231, 5.532, 22.061], [6.335, 3.786, 22.485], [0.756, 9.033, 20.673], [7.16, 2.447, 16.473], [7.48, 5.534, 22.062], [2.231, 2.032, 22.061], [9.694, 9.478, 16.696], [7.48, 2.033, 22.062], [1.085, 3.782, 22.489], [3.526, 3.784, 22.429], [6.976, 9.1, 16.856], [4.63, 7.297, 18.864], [8.727, 2.035, 20.477], [5.857, 7.307, 17.031], [4.204, 8.517, 16.671], [3.527, 7.285, 22.432], [10.143, 7.282, 20.962], [4.894, 3.785, 20.957], [10.03, 0.336, 18.711], [1.513, 5.558, 17.003], [7.377, 0.474, 18.363], [3.033, 5.615, 18.481], [0.755, 5.532, 20.674], [7.395, 7.27, 18.446], [4.301, 5.694, 16.876], [9.878, 7.287, 18.601], [0.755, 2.033, 20.676], [6.217, 0.511, 16.386], [4.611, 3.827, 18.767], [2.05, 7.361, 18.582], [1.087, 7.282, 22.486], [2.232, 9.031, 22.06], [10.143, 3.782, 20.962], [7.29, 3.814, 18.605], [8.776, 7.285, 22.436], [8.777, 0.283, 22.434], [4.526, 3.802, 15.236], [8.448, 9.148, 18.337], [4.895, 0.286, 20.958], [8.477, 2.157, 18.314], [6.006, 9.035, 20.67], [9.923, 3.692, 18.88], [8.727, 5.536, 20.476], [7.6, 0.39, 14.963], [1.067, 7.368, 11.461], [4.662, 1.973, 16.966], [8.526, 3.766, 13.857], [0.957, 0.501, 15.27], [8.467, 5.467, 15.26], [3.245, 1.84, 15.054], [2.005, 7.287, 15.314], [8.157, 8.788, 14.889], [10.214, 5.477, 12.758], [3.908, 6.275, 13.83], [9.678, 7.114, 15.472], [3.952, 8.635, 14.383], [8.514, 2.137, 14.97], [0.626, 7.384, 13.622], [10.696, 5.666, 10.849], [5.823, 6.54, 13.425], [1.809, 3.623, 15.334], [1.673, 1.543, 17.404]]}, "notes_on_the_results": {"known_limit": "Where our DFT code holds a lanthanide's 4f shell in the core, it uses pslibrary's PAW files with an added f projector. That projector was set by agreement with VASP, so a repeat in VASP isn't wholly independent. "}, "run_times": ["melt and quench of 2 cells with the learned potential PET-MAD, 64 runs (162 atoms): 2,444 to 7,464 s each on 4 vCPUs (AMD EPYC, Intel Xeon).", "r²SCAN relaxation in our DFT code, 128 runs (162 atoms): 111 to 1,557 s each on 16 vCPUs (AMD EPYC, Intel Xeon).", "HSE06 single point in our DFT code, 4 runs (162 atoms): 434 to 1,188 s each on 16 vCPUs (AMD EPYC, Intel Xeon)."]}